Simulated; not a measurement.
{"formula": "YCrFeSi2", "space_group": "I-4m2", "property": "electric field gradients and quadrupole couplings", "method": {"name": "r²SCAN", "program": "dft", "known_error": "In our tests on 74 crystals, none a known magnet or with a U, 83 quadrupole couplings lay typically 10% from the measured ones, but small ones can be far off, and in four salts with nearly degenerate d orbitals Fe's Mössbauer splittings were mostly 1.6 to 3 times too large."}, "notes": ["The gradients are for atoms at rest. Vzz is the tensor's principal value of largest size. A coupling is the size of eQVzz/h, for the isotope's tabulated quadrupole moment Q (Stone, IAEA, INDC(NDS)-0833, 2021).", "The gradients are those of the magnetic state, whose order, uneven filling of the orbitals or slight distortion can give a site a gradient or an asymmetry that the structure's symmetry forbids. Where it makes a site's atoms differ, the largest is given. An NQR line leaves out the hyperfine field of that order, which would split it.", "The remaining notes are on the crystal's structure and ground state.", "r²SCAN puts the magnetic metals Cr, Fe and Co too low in energy beside many of their compounds, so one that has been made can seem unstable, most of all where that element is among its competing phases.", "r²SCAN can give a metal moments that are too large, or that the real one lacks, and can choose the wrong order."], "caution": "Some of these results are doubtful; see the notes after them.", "structure": {"cell": {"a": 3.902, "c": 10.409}, "sites": [["Y", "2a", 0, 0, 0], ["Cr", "2c", 0, 0.5, 0.25], ["Fe", "2d", 0, 0.5, 0.75], ["Si", "4e", 0, 0, 0.3818]], "relaxed_in": "r²SCAN", "starting_structure": "a calculated one from the Alexandria database"}, "values": {"sites": {"Y": {"Vzz_1e21_V_per_m2": -4.41, "asymmetry": 0.0}, "Cr": {"Vzz_1e21_V_per_m2": 0.63, "asymmetry": 0.0, "Vzz_axis": "along c", "isotope": "53Cr", "quadrupole_coupling_size_MHz": 2.3, "highest_NQR_line_MHz": 1.15}, "Fe": {"Vzz_1e21_V_per_m2": -0.87, "asymmetry": 0.0}, "Si": {"Vzz_1e21_V_per_m2": 2.01, "asymmetry": 0.64}}}, "ground_state": {"method": "r²SCAN", "program": "dft", "energy_above_hull_meV_per_atom": 30, "magnetic_order": "antiferromagnetic"}, "notes_on_the_results": {"notes": ["By Löwdin's projections, Cr's d orbitals hold 5.23 electrons, and dxy + dx²−y² − (dxz + dyz)/2 − dz² is +0.03, with z along the axis of Vzz. These counts move charge from anions to cations, so they compare only between sites with like neighbours, and to about 0.03 electron. A positive imbalance makes Vzz more positive, but uneven p orbitals, which aren't counted, often outweigh it.", "At Y, Fe and Si, a coarser mesh of k-points may change the gradient by up to a quarter, or by 0.04 × 10²¹ V/m² where it is small.", "The remaining notes are on the crystal's structure and ground state.", "Another structure of this formula, one from our own calculations in space group P4/nmm, lies 10 meV per atom below the crystal."]}, "run_times": {"this_property": ["r²SCAN single point with electric field gradients, 2 runs (20 atoms, spin-polarised): 64 s (294 k-points) and 2.0 min (576 k-points) on 16 vCPUs (AMD EPYC).", "r²SCAN single point (20 atoms, 294 k-points, spin-polarised): 1.8 min on 16 vCPUs (AMD EPYC).", "Together these used 78 vCPU-minutes."]}}